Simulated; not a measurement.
{"formula": "Rb2ScNpTe4", "space_group": "P2/m", "property": "altermagnetism and spin splitting", "method": {"name": "r²SCAN+rVV10", "program": "dft", "known_error": "Its classing of a given order agreed with a second analysis for all 137 antiferromagnets in our tests, so it is as sure as the calculated order and structure."}, "notes": ["These values belong to the calculated collinear order, which may well not be the real one, and another order would have others.", "The values leave out spin–orbit coupling.", "The remaining notes are on the crystal's structure and ground state.", "A partly filled 5f shell has several states in r²SCAN, and a calculation can end in one that is up to 0.1 eV per atom above the lowest, with another gap and another ranking of the magnetic orders.", "The moments on neptunium are the spins alone, without the orbital moment, which opposes the spin and is usually as large or larger. The real moments on neptunium, and their order, may be quite different, or they may vanish.", "The ground state's two gaps alone don't show whether spin–orbit coupling has inverted the bands.", "With moments on an open 5f shell, the gap in r²SCAN+rVV10 was typically one to two thirds of HSE06's in our tests, both without spin–orbit coupling, which may narrow them.", "With spin–orbit coupling a gap in r²SCAN+rVV10 is usually too narrow, unless the bands are inverted, so it needn't be nearer the real one than the gap without.", "r²SCAN+rVV10 can choose the wrong magnetic order, or give one to a crystal that really has none."], "values": {"is_altermagnet": false, "largest_spin_moment_within_a_sphere_μB": 3.82}, "structure": {"cell": {"a": 7.727, "b": 4.456, "c": 8.809, "beta": 106.99}, "sites": [["Rb", "1a", 0, 0, 0], ["Rb", "1e", 0.5, 0.5, 0], ["Sc", "1f", 0, 0.5, 0.5], ["Np", "1g", 0.5, 0, 0.5], ["Te", "2m", 0.2168, 0, 0.6951], ["Te", "2n", 0.2501, 0.5, 0.2979]], "relaxed_in": "r²SCAN+rVV10", "starting_structure": "a calculated one from the Alexandria database"}, "ground_state": {"method": "r²SCAN+rVV10", "program": "dft", "energy_above_hull_meV_per_atom": 18, "magnetic_order": "antiferromagnetic"}, "notes_on_the_results": {"notes": ["In the calculated order, spins are parallel out to 4.46 Å, and opposed in all of the Np–Np pairs at 7.73 Å and in all at 8.81 Å. The real crystal's pattern can be another.", "It isn't an altermagnet, since a translation takes one spin's atoms to the other's, which makes the two spins' bands the same at every k-point. None of the orders that were searched is one."]}}